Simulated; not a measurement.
{"formula": "Fe2O3", "space_group": "R-3c", "property": "the elastic constants, and the bulk, shear and Young's moduli", "method": {"name": "small strains, starting from the crystal as relaxed in rVV10", "program": "VASP 6.6.1", "run_in": "rVV10", "as_run": ["VASP strained the relaxed crystal, in rVV10."], "in_general": "The cell is strained slightly along each independent direction, its atoms are relaxed, and the elastic constants are read from the stresses, in the ground state's own method and magnetic order. The moduli are Hill's means for a dense polycrystal at 0 K. They say how a perfect crystal gives at first, and nothing of when it yields or breaks. Our DFT code, VASP or ABINIT gives the forces and stresses, and our own scripts fit the constants to them. Outside our DFT code they also relax the atoms, and they correct VASP's stress for its cutoff."}, "notes": ["VASP strained the relaxed crystal, in rVV10."], "values": {"bulk_modulus_in_GPa": 169, "shear_modulus_in_GPa": 68, "Young's_modulus_in_GPa": 180}, "structure": {"cell": {"a": 5.028, "c": 13.882}, "sites": [["Fe", "12c", 0, 0, 0.1437], ["O", "18e", 0.3094, 0, 0.25]], "relaxed_in": "rVV10", "starting_structure": "a measured one from the Crystallography Open Database"}, "notes_on_the_results": {"notes": ["Elastic constants in GPa (atoms relaxed under strains of about 1%, x along a and y in the plane of a and b): C₁₁ = 278, C₁₂ = 133, C₁₃ = 111, C₃₃ = 256, C₄₄ = 61.9, C₁₄ = 12.8.", "A polycrystal, by Hill's mean: bulk modulus 169 GPa, shear modulus 68.2 GPa, Young's modulus 180 GPa, Poisson's ratio 0.32."]}, "run_times": {"this_calculation": ["The learned potential PET-OMat, finite-difference Hessian to precondition DFT's relaxation, 5 runs (10 atoms): 10 to 11 s each on 4 vCPUs (AMD EPYC), summing to 54 s.", "VASP, rVV10 relaxation in a fixed cell for the elastic constants, 5 runs (10 atoms, 8×8×8 k-mesh, spin-polarised): from 4.1 min (2 steps) to 20 min (3 steps) on 16 vCPUs, summing to 75 min.", "Together these used 20 vCPU-hours."]}}